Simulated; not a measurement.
{"formula": "Sr2CuWO6", "space_group": "I4/m", "property": "Bader charges", "method": {"name": "r²SCAN, with Bader's analysis of the density", "program": "our DFT code", "known_error": "In our tests on over 100 crystals, our DFT code's and VASP's mean charges of an element differed by 0.01 e in the median, and by about 0.3 e at most, in perchlorates, where our DFT code's match a calculation with all the electrons."}, "notes": ["Sites are numbered by element in the order of the structure's list, and are given only where an element's atoms differ by 0.05 e or more.", "A Bader charge is not an oxidation state: in a salt it's usually smaller, and in an alloy it also counts how the atoms share the space.", "Our own script averages the atoms' charges, and gives any maximum of the density on a bond between two like atoms of a non-metal or metalloid to those atoms.", "The values leave out spin–orbit coupling.", "The remaining notes are on the crystal's structure and ground state.", "r²SCAN can choose the wrong magnetic order, or give one to a crystal that really has none."], "caution": "The crystal's structure or ground state is in some doubt; see the notes after the results.", "values": {"mean_charges_e": {"Sr": 1.65, "Cu": 1.26, "W": 3.09, "O": -1.27}, "charges_of_unlike_sites_e": {"O1": -1.32, "O2": -1.25}, "mean_basin_volumes_Å3": {"Sr": 15.8, "Cu": 8.8, "W": 8.4, "O": 12.6}}, "structure": {"cell": {"a": 5.391, "c": 8.543}, "sites": [["Sr", "4d", 0, 0.5, 0.25], ["Cu", "2a", 0, 0, 0], ["W", "2b", 0, 0, 0.5], ["O", "4e", 0, 0, 0.2753], ["O", "8h", 0.2062, 0.3, 0]], "relaxed_in": "r²SCAN", "starting_structure": "a measured one from the Crystallography Open Database"}, "ground_state": {"method": "r²SCAN", "program": "our DFT code", "energy_above_hull_meV_per_atom": 24, "magnetic_order": "antiferromagnetic"}, "notes_on_the_results": {"notes": ["The remaining notes are on the crystal's structure and ground state.", "Learned potentials relaxed some other structures of this formula and put them higher, and DFT didn't calculate them, so one may still be lower.", "Without a U, the gap in r²SCAN of a compound with moments on an open d shell can be several times too narrow."]}, "run_times": {"this_property": ["Our DFT code, r²SCAN single point with Bader charges (20 atoms, 168 k-points, spin-polarised): 68 s on 16 vCPUs (AMD EPYC)."]}}